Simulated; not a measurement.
{"formula": "LaFe4Sn6", "space_group": "I-42m", "property": "magnetic moments under pressure", "method": {"name": "r²SCAN, from cells of slightly less and more volume with the shape and atoms relaxed, at 0 K", "program": "dft", "known_error": "In our tests of r²SCAN on three strongly magnetic metals, the net moment's fall with pressure was within 12% of the measured one in two of them, but three times too small in YFe₂, and in 29 crystals whose d ln m/d ln V was 1 or more, another meta-GGA found no magnetic order in half, and typically differed by a factor of two in the rest."}, "notes": ["The values leave out spin–orbit coupling.", "The remaining notes are on the crystal's structure and ground state.", "r²SCAN puts the magnetic metals Cr, Fe and Co too low in energy beside many of their compounds, so one that has been made can seem unstable, most of all where that element is among its competing phases. r²SCAN puts grey tin, the reference for Sn, about 0.1 eV per atom too far below white tin, the metal (against the real difference in Mehl et al., arXiv:2010.07168). So a metal's formation energy can be about 0.1 eV too high for each Sn atom, as our fit to measured intermetallics also finds, with a wide scatter. That changes its energy above the hull only where elemental Sn is a competing phase.", "r²SCAN can give a metal moments that are too large, or that the real one lacks, and can choose the wrong order."], "values": {"log_moment_slope_with_log_volume": 0.77, "hydrostatic_bulk_modulus_GPa": 74.2}, "structure": {"cell": {"a": 7.01, "c": 9.464}, "sites": [["La", "2a", 0, 0, 0], ["Fe", "8i", 0.1465, 0.1465, 0.4336], ["Sn", "4c", 0, 0.5, 0], ["Sn", "8i", 0.1983, 0.1983, 0.7122]], "relaxed_in": "r²SCAN", "starting_structure": "a guess, made by putting other elements into another crystal's structure, and relaxing or resizing it with learned potentials"}, "ground_state": {"method": "r²SCAN", "program": "dft", "energy_above_hull_meV_per_atom": 137, "magnetic_order": "ferromagnetic"}, "notes_on_the_results": {"notes": ["With 2% less and more volume (steps of 0.02 in ln V), and the shape and atoms relaxed, in the same magnetic order, the pressure changes by +1.56 and −1.40 GPa, which is a bulk modulus of 74.2 GPa. Each 1% of volume changes a by 0.38% and c by 0.24%.", "The integral of the spin density's size, which is 1.12 μB per atom, changes by −1.57% when squeezed and by +1.51% when stretched, so d ln m/d ln V is 0.77. The net moment changes by −0.159 and +0.176 μB per formula unit."]}, "run_times": {"this_property": ["r²SCAN relaxation in a fixed cell, 5 runs (11 atoms, 384 k-points, spin-polarised): from 24 s (1 step) to 64 s (4 steps) on 16 vCPUs, summing to 3.8 min."]}}